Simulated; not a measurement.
{"material": "amorphous SiO₂/largely crystalline HfO₂ with an oxide layer of Bi", "family": "dipole layers between amorphous silica and largely crystalline hafnia", "design": {"dopant": "Bi", "codopant": null, "share": 50}, "added_cations_1e14_per_cm2": {"Bi": 7.26}, "method": "Learned potentials made this structure. NEP89 quenched the two films, and PET-MAD relaxed them, and then, with every mass set to 25 u, melted the middle of the stack at 5000 K, held it at 3200 K for 4.5 ps, cooled it to 1400 K in 9 ps and then to 100 K, and relaxed it. r²SCAN at 500 eV (PAW, Γ point, dipole correction) then relaxed it for up to 12 steps, towards 0.12 eV/Å. Atoms tagged 0 stayed where the potentials put them, and those tagged 2 moved as one body. The undoped stacks' and crystalline oxides' values were calculated beforehand in the DFT code, with the same PAW files. A threshold shift is the vacuum step of a blank, which is the same stack with a layer of HfO₂, less this stack's.", "check_against_measurements": "This method missed its check: for six elements, differences between mean shifts were 0.32 V off, where 0.25 was allowed and predicting no change gives 0.44. That supports a large change's direction, and not its size. The other quantities are unchecked. No measured shift was compared for Bi.", "limits": "There is no silicon channel, gate metal or fixed charge, and the layer was put at the interface by hand. The potentials have no explicit long-range electrostatics. PET-MAD's energies favour large dipoles more than r²SCAN's do, so it probably exaggerates differences between layers. The slab's free faces can set its gap. The melt's height is fixed by an assumed volume for each oxide, which the added thickness mostly repeats.", "note": "This is one small glass. Its step scatters from glass to glass by 0.6 to 1.2 V, depending on the layer, so only the mean of many is a prediction. A state's shares are as the DFT code divides it among the atoms, and another division would give other shares.", "zero_of_the_shifts": "The blank only adds HfO₂ to HfO₂, which should shift nothing, yet its vacuum step lies 0.26 ± 0.05 V from that of the stack with no layer, for an unknown cause. So the zero of these shifts is unsure by about that much, and those from the blank were mostly more negative than the measured ones.", "threshold_shift_of_all_cells_V": {"mean": -0.673, "standard_error": 0.064, "cells": 128, "mean_from_the_stack_with_no_layer": -0.408}, "r2SCAN": {"vacuum_step_hafnia_less_silica_eV": -0.877, "slab_gap_eV": 3.346, "highest_filled_state_shares": {"O": 0.83, "Si": 0.01, "Hf": 0.03, "Bi": 0.14}, "lowest_empty_state_shares": {"O": 0.43, "Si": 0.03, "Hf": 0.01, "Bi": 0.53}, "threshold_shift_V": -0.39, "largest_force_left_eV_per_angstrom": 0.071, "dopants": {"Bi": {"effective_coordination_number": 3.7, "oxygen_bond_angstrom": 2.225, "share_of_its_oxygens_on_Si": 0.38, "share_of_its_oxygens_on_Hf": 0.58}}, "Si_O_Si_bridges": 43, "oxygens_on_one_Si": 11, "O_O_bonds": 0}, "structure_from_the_learned_potentials": {"cell_angstrom": [10.5, 10.5, 30.0], "elements": "O O Si O O O O O O Si Si O Si Si Si O O O Si O O O Si O O O Si Si O O Si O O O Si O Si O O Si O O O O O Si O Si O Si Si O O Si Si Si O O O O O Si O O O O Si Si O O O O Hf O O Hf Hf O O Hf O O O Hf O O O O O O O O O Hf O O O Hf Hf O O Hf O Hf O O Hf O Hf O Hf O O O Hf O Hf Hf O O O O O Hf Hf O Hf Hf Hf Hf O O O O O O Hf O O O O Hf O O O Bi O O O Bi Bi O Bi O Bi O O Bi O O Bi O Bi O", "tags": "01111011100000101111101111100001011011100010001001100011011011101101010121122121111122211211222211222111122221212111122222112112111111221122222211111111111111111111", "positions_angstrom": [[4.499, 5.243, 8.315], [1.931, 2.382, 9.96], [9.045, 3.98, 14.013], [5.467, 5.393, 12.801], [1.884, 7.601, 11.369], [5.368, 9.921, 8.145], [7.747, 4.969, 13.958], [9.528, 1.161, 11.325], [9.956, 6.898, 10.613], [0.792, 3.009, 8.966], [7.914, 2.068, 6.691], [8.447, 5.785, 8.824], [2.76, 0.124, 5.951], [0.438, 2.083, 6.181], [8.387, 6.609, 10.243], [2.792, 8.955, 5.537], [10.422, 7.092, 13.214], [7.526, 7.994, 10.348], [0.286, 7.684, 11.752], [7.752, 5.67, 11.42], [4.023, 2.107, 11.671], [0.823, 3.657, 5.796], [3.431, 7.952, 10.952], [5.941, 1.178, 10.134], [5.5, 0.294, 13.884], [7.673, 2.935, 10.637], [2.68, 2.927, 11.288], [3.788, 9.513, 8.338], [1.086, 4.467, 8.247], [6.609, 2.054, 5.686], [2.963, 7.455, 6.368], [4.204, 6.629, 10.376], [4.731, 3.863, 6.061], [6.165, 2.262, 12.574], [4.319, 5.053, 9.93], [4.02, 1.155, 5.532], [10.476, 6.52, 14.766], [8.472, 10.283, 13.318], [4.228, 8.161, 12.392], [8.201, 5.135, 7.367], [9.337, 1.757, 5.938], [6.716, 5.608, 6.798], [1.772, 2.817, 12.664], [8.079, 3.522, 7.395], [2.84, 0.066, 7.57], [6.01, 0.874, 8.56], [5.457, 3.968, 10.326], [5.057, 2.26, 6.218], [9.622, 5.495, 6.597], [9.159, 2.733, 11.136], [6.126, 2.614, 10.984], [3.342, 8.028, 7.845], [1.396, 0.926, 5.491], [5.08, 5.308, 6.786], [1.768, 1.577, 13.769], [7.0, 5.868, 12.837], [7.493, 1.018, 7.882], [2.071, 9.633, 16.964], [9.476, 7.2, 15.841], [1.676, 6.366, 6.385], [3.036, 4.466, 10.821], [4.699, 1.674, 13.245], [10.033, 3.291, 9.906], [4.261, 6.503, 5.988], [3.571, 9.26, 9.978], [10.341, 9.239, 11.728], [0.707, 5.04, 6.734], [9.852, 0.078, 12.466], [0.707, 1.94, 7.763], [1.571, 6.663, 15.101], [5.08, 1.998, 7.831], [3.154, 0.756, 13.551], [9.12, 4.764, 22.97], [5.626, 10.232, 20.84], [5.695, 7.548, 20.5], [3.868, 2.177, 24.076], [7.368, 2.178, 24.078], [2.481, 4.073, 16.96], [5.617, 6.126, 24.451], [2.193, 8.981, 19.082], [2.092, 10.248, 20.764], [4.326, 0.927, 16.468], [7.288, 10.084, 18.802], [0.879, 0.704, 16.888], [0.364, 8.9, 22.694], [9.121, 3.322, 24.5], [3.868, 8.9, 22.691], [0.327, 4.768, 18.898], [5.598, 3.696, 17.054], [3.872, 6.178, 22.492], [2.078, 4.99, 20.803], [0.357, 10.127, 18.797], [7.362, 8.898, 22.693], [9.112, 10.012, 22.978], [7.366, 6.18, 22.492], [9.113, 0.878, 24.45], [2.102, 7.536, 20.597], [0.338, 6.296, 20.331], [5.616, 10.016, 22.981], [7.372, 3.65, 22.684], [2.117, 3.319, 24.494], [0.341, 1.015, 20.313], [7.437, 4.606, 18.972], [5.499, 3.822, 19.054], [0.791, 7.461, 18.464], [0.368, 6.18, 22.491], [5.62, 4.766, 22.969], [5.616, 0.881, 24.457], [0.365, 7.423, 24.081], [9.182, 10.358, 20.924], [3.866, 7.424, 24.08], [3.827, 7.708, 18.679], [9.112, 8.568, 24.505], [3.814, 2.493, 18.726], [2.144, 3.678, 19.143], [3.938, 10.183, 18.954], [7.428, 6.218, 20.291], [0.366, 2.176, 24.074], [2.116, 6.124, 24.447], [3.87, 3.648, 22.682], [2.116, 0.877, 24.447], [0.364, 0.929, 22.491], [9.59, 0.207, 16.291], [7.443, 0.796, 20.359], [7.362, 7.424, 24.082], [5.608, 5.022, 20.808], [3.999, 2.83, 16.305], [2.116, 10.011, 22.976], [3.885, 6.481, 20.416], [5.628, 8.912, 18.97], [5.869, 2.172, 20.147], [9.028, 2.14, 19.807], [2.078, 2.237, 20.575], [10.209, 4.891, 14.68], [3.874, 0.929, 22.493], [2.116, 8.567, 24.503], [3.933, 1.113, 20.327], [0.799, 2.134, 18.354], [7.363, 0.93, 22.494], [0.368, 3.649, 22.68], [5.613, 8.571, 24.509], [2.12, 4.763, 22.969], [9.116, 6.126, 24.449], [5.619, 3.324, 24.495], [8.775, 2.695, 14.958], [6.602, 9.04, 12.01], [0.492, 0.614, 13.472], [6.882, 7.198, 18.317], [1.675, 1.862, 15.374], [9.202, 3.546, 18.231], [9.397, 8.455, 17.973], [7.019, 7.449, 13.334], [4.081, 9.766, 15.332], [9.136, 5.158, 20.928], [3.678, 6.145, 13.466], [4.379, 6.454, 15.481], [9.459, 3.506, 12.523], [2.606, 6.26, 16.934], [4.345, 2.864, 14.351], [3.82, 5.057, 18.971], [7.865, 0.811, 15.153], [5.735, 8.851, 16.636], [6.539, 6.948, 16.213], [9.093, 7.423, 19.894]]}, "structure_after_r2SCAN": {"cell_angstrom": [10.5, 10.5, 30.0], "elements": "O O Si O O O O O O Si Si O Si Si Si O O O Si O O O Si O O O Si Si O O Si O O O Si O Si O O Si O O O O O Si O Si O Si Si O O Si Si Si O O O O O Si O O O O Si Si O O O O Hf O O Hf Hf O O Hf O O O Hf O O O O O O O O O Hf O O O Hf Hf O O Hf O Hf O O Hf O Hf O Hf O O O Hf O Hf Hf O O O O O Hf Hf O Hf Hf Hf Hf O O O O O O Hf O O O O Hf O O O Bi O O O Bi Bi O Bi O Bi O O Bi O O Bi O Bi O", "tags": "01111011100000101111101111100001011011100010001001100011011011101101010121122121111122211211222211222111122221212111122222112112111111221122222211111111111111111111", "positions_angstrom": [[4.499, 5.243, 8.315], [2.018, 2.397, 9.854], [9.015, 4.016, 14.008], [5.55, 5.496, 12.571], [1.949, 7.61, 11.332], [5.368, 9.921, 8.145], [7.738, 5.032, 13.923], [9.544, 1.171, 11.305], [10.039, 7.012, 10.442], [0.792, 3.009, 8.966], [7.914, 2.068, 6.691], [8.447, 5.785, 8.824], [2.76, 0.124, 5.951], [0.438, 2.083, 6.181], [8.46, 6.673, 10.186], [2.792, 8.955, 5.537], [10.392, 7.048, 13.037], [7.571, 8.03, 10.301], [0.346, 7.722, 11.639], [7.931, 5.735, 11.412], [4.122, 2.145, 11.515], [0.823, 3.657, 5.796], [3.485, 8.002, 10.923], [6.015, 1.197, 10.123], [5.645, 0.361, 13.587], [7.766, 2.974, 10.49], [2.772, 2.961, 11.16], [3.788, 9.513, 8.338], [1.086, 4.467, 8.247], [6.609, 2.054, 5.686], [2.963, 7.455, 6.368], [4.266, 6.694, 10.33], [4.731, 3.863, 6.061], [6.28, 2.412, 12.458], [4.392, 5.115, 9.914], [4.02, 1.155, 5.532], [10.445, 6.579, 14.608], [8.588, 10.275, 13.312], [4.291, 8.213, 12.343], [8.201, 5.135, 7.367], [9.337, 1.757, 5.938], [6.716, 5.608, 6.798], [1.853, 2.868, 12.51], [8.079, 3.522, 7.395], [2.84, 0.066, 7.57], [6.01, 0.874, 8.56], [5.56, 4.042, 10.239], [5.057, 2.26, 6.218], [9.622, 5.495, 6.597], [9.19, 2.744, 11.132], [6.225, 2.691, 10.872], [3.342, 8.028, 7.845], [1.396, 0.926, 5.491], [5.08, 5.308, 6.786], [1.903, 1.664, 13.622], [7.072, 5.94, 12.755], [7.493, 1.018, 7.882], [2.414, 9.928, 16.637], [9.331, 7.298, 15.577], [1.676, 6.366, 6.385], [3.113, 4.509, 10.756], [4.817, 1.769, 13.063], [10.137, 3.342, 9.989], [4.261, 6.503, 5.988], [3.573, 9.315, 9.966], [10.458, 9.288, 11.692], [0.707, 5.04, 6.734], [9.945, 0.108, 12.446], [0.707, 1.94, 7.763], [1.489, 6.836, 15.013], [5.08, 1.998, 7.831], [3.289, 0.833, 13.437], [9.575, 5.092, 22.576], [6.081, 10.547, 20.438], [6.116, 7.865, 20.124], [4.324, 2.506, 23.682], [7.824, 2.507, 23.684], [2.841, 4.307, 16.627], [6.073, 6.455, 24.057], [2.606, 9.266, 18.74], [2.544, 10.584, 20.381], [4.813, 1.11, 16.133], [7.743, 10.406, 18.41], [1.113, 0.915, 16.635], [0.82, 9.229, 22.3], [9.576, 3.65, 24.106], [4.323, 9.228, 22.298], [0.782, 5.103, 18.5], [5.983, 3.927, 16.666], [4.328, 6.507, 22.098], [2.522, 5.322, 20.41], [0.759, 10.424, 18.52], [7.818, 9.227, 22.299], [9.568, 10.341, 22.584], [7.822, 6.508, 22.098], [9.569, 1.207, 24.056], [2.58, 7.861, 20.255], [0.781, 6.626, 19.96], [6.071, 10.345, 22.587], [7.828, 3.978, 22.29], [2.573, 3.648, 24.1], [0.772, 1.364, 19.964], [7.841, 4.959, 18.516], [5.939, 4.124, 18.657], [1.136, 7.797, 18.207], [0.824, 6.509, 22.097], [6.076, 5.095, 22.575], [6.072, 1.21, 24.063], [0.82, 7.752, 23.687], [9.613, 10.699, 20.536], [4.322, 7.753, 23.686], [4.27, 8.007, 18.281], [9.568, 8.896, 24.111], [4.226, 2.767, 18.347], [2.564, 3.978, 18.785], [4.369, 10.473, 18.579], [7.871, 6.522, 19.932], [0.822, 2.505, 23.68], [2.571, 6.453, 24.053], [4.326, 3.977, 22.288], [2.572, 1.206, 24.054], [0.82, 1.258, 22.097], [9.804, 0.382, 16.115], [7.88, 1.14, 19.99], [7.818, 7.752, 23.688], [6.07, 5.333, 20.414], [4.357, 3.013, 16.065], [2.571, 10.34, 22.582], [4.331, 6.781, 20.023], [6.051, 9.211, 18.601], [6.304, 2.483, 19.746], [9.427, 2.479, 19.423], [2.524, 2.57, 20.233], [10.188, 4.947, 14.652], [4.33, 1.258, 22.099], [2.572, 8.896, 24.109], [4.358, 1.404, 19.943], [1.193, 2.42, 18.036], [7.819, 1.258, 22.1], [0.824, 3.978, 22.286], [6.069, 8.899, 24.116], [2.576, 5.092, 22.575], [9.572, 6.455, 24.055], [6.074, 3.652, 24.101], [8.74, 2.778, 15.001], [6.702, 9.131, 11.97], [0.617, 0.687, 13.396], [7.483, 7.586, 18.034], [1.85, 2.095, 15.179], [9.641, 3.893, 17.837], [9.63, 8.839, 17.864], [7.102, 7.51, 13.302], [4.358, 9.872, 15.15], [9.58, 5.433, 20.502], [3.753, 6.166, 13.294], [4.48, 6.677, 15.178], [9.426, 3.484, 12.545], [2.849, 6.488, 16.626], [4.453, 3.016, 14.093], [4.266, 5.337, 18.588], [7.939, 0.814, 15.165], [6.267, 9.076, 16.264], [7.041, 7.092, 15.939], [9.513, 7.819, 19.767]]}, "run_times": ["melt and quench of 2 cells with the learned potential PET-MAD, 64 runs (164 atoms): 2,056 to 6,137 s each on 4 vCPUs (AMD EPYC, Intel Xeon).", "r²SCAN relaxation, 128 runs (164 atoms): 102 to 1,683 s each on 16 vCPUs (AMD EPYC, Intel Xeon).", "HSE06 single point, 4 runs (164 atoms): 392 to 1,036 s each on 16 vCPUs (AMD EPYC, Intel Xeon)."]}